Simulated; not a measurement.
{"film": "CoAl", "face": "CoAl(110)", "precursor": "Co(acac)3", "co_reactants": ["Al(CH3CH(CH2)CH3)3"], "abbreviations": {"CH3CH(CH2)CH3": "isobutyl, C4H9", "Hacac": "acetylacetone (enol), C5H8O2", "acac": "acetylacetonate, C5H7O2"}, "about": "A calculated cycle of thermal atomic layer deposition (ALD), in growth on one face of the film itself, so it says nothing of nucleation on another material. Its values are calculated, and use a measurement only where they say so. The precursor and the process may never have been tried, and volatility wasn't calculated. * marks an adsorbed species, (g) a gas and (s) a solid. Formulas show which atoms are joined, and no multiple bonds.", "caveat": "In rev-vdW-DF2's tests of this slab with Cl, CO and an adatom, a finer k-mesh than the energies' moved an energy of adsorption by up to 0.02 eV (0.8%), a wider cell (where the site was the same) by 0.006 eV (0.3%), and more held layers by 0.04 eV (1.9%), where the percentages are of those energies' mean size. The clean slab has no moment in rev-vdW-DF2, but r²SCAN+rVV10 has a magnetic state that is 41 meV an atom lower, which isn't used.", "series": ["Thermal ALD on CoAl(110) with Al(CH3CH(CH2)CH3)3, in which the metal's precursor changes", "Thermal ALD on CoAl(110) from Co(acac)3, in which the co-reactant changes", "Thermal ALD from Co(acac)3 and Al(CH3CH(CH2)CH3)3, in which the film or its face changes"], "conditions": "Co(acac)3 at 10 Pa for 2 s, then Al(CH3CH(CH2)CH3)3 at 100 Pa for 10 s, each followed by 5 s in vacuum.", "method": {"slab": "The slab was cut from the crystal at rev-vdW-DF2's lattice (a = 2.839 Å), and is 6.2 Å thick, with its lowest 50% of atoms held and Al and Co outermost. It's the face that NiAl and RhAl have lowest in rev-vdW-DF2, and its surface energy is 5% above that of CoAl's own lowest, (210), at the middle of the film's range of chemical potentials.", "dft": "Plane-wave PAW DFT in our DFT code. Each adsorbed fragment and each step was calculated alone on a slab about 11 to 14 Å wide. Learned potentials proposed poses and paths, and rev-vdW-DF2 gave the structures and the adsorbates' harmonic vibrations. r²SCAN+rVV10, optB88-vdW and RPBE are single points on those. optB88-vdW is close kin to rev-vdW-DF2, so their agreement shows little. RPBE has no dispersion, and can leave a molecule unbound on those structures, which acts as a false barrier to its landing, so its kinetics means little for bulky precursors. r²SCAN+rVV10 would make this slab a magnet, so for states with a moment it ran without spin, and rev-vdW-DF2's change with spin was added. ", "network": "The steps were listed by rule: the loss of each ligand, the scissions of small fragments, chosen transfers of H and of ligands, and the ways to volatile products. A step outside that list may be faster. A metal complex or silane that any of our cycles doses is taken only in the pose in which it lands, even where a step makes it on the face. Some have a form that is lower by 0.2 to about 2 eV, so such a step can be far too slow. A larger ligand breaks down only by the one or two routes that a rough search with the learned potential PET-MAD found easiest, and takes H in one order. That choice matters: for one Ru precursor, adding other cycles' carbon fragments cut the growth 7 to 600 times, and the precursor's own deposition thousands of times. The co-reactant by itself runs on all this cycle's steps, which depend on the precursor's ligands, so its own deposit, and whether growth counts as self-limited, can differ greatly between cycles on one face.", "rates": "Harmonic transition-state theory, on the adsorbates' own modes less a saddle's lowest, with those under 50 cm⁻¹ raised to that, and ideal gases with their full entropy. There's no tunnelling, and equivalent paths count once. Diffusion and a molecule's landing in its adsorbed state are assumed to have no barrier. An atom joins or leaves a solid, with no barrier, as a bare adatom. On a flat face a lone one usually lies well above the solid, so the last ligand may leave more easily at a real step or island. A metal atom can also do so with one of the face's O, as at a kink, and in a further run with one halogen. Either can give etching, which may or may not be real. Where DFT's layers of a compound film's own elements, or of Al or Zn, gather into islands, atoms also pass straight between those and the solids, which can speed etching as well as growth, though a step's values are a lone adatom's. Other atoms first have to leave theirs.", "simulation": "Our own mean-field rate equations, with 15 sites a nm² and nothing fitted to measurements, ran from the clean face for up to 100 cycles. Residues can go on building up for thousands, so even a growth that isn't marked as still changing may later fall, or stop. By-products never return, one with a metal, Si or B but no C or H leaves no faster than its vapour pressure in that functional allows (where it isn't also a reactant, and the calculated solids and 100 Pa of O2 can make it up; RPBE's is often many powers of ten above the others', and can give false etching), and the face keeps its structure. In a cycle, residues stay on top and block the face, and a solid that their chemical potentials favour is only noted. The precursor was also run by itself, on the steps that all its cycles on this face share, and once more with its metal's carbides, nitrides, oxides and phosphides free to grow and one atomic layer of the film within reach. Any carbon of its own can also become graphite, with no barrier, in a third such run, and in no other. In those three its own O, and its N except on a nitride, are crowded as its other fragments are. No other solid has a surface of its own, so the model can miss the growth of an oxide that ends a real window. The cycles ended sooner only where they repeated exactly, or were very slow to integrate. Any others are marked as still changing if their deposit varied by over 5% plus 0.005 atoms a nm² in the last 30, unless they swing. A swing's mean can depend on the time steps. The metal and each calculated compound of the film's two elements can grow, with no barrier to nucleation or to mixing, though a bare metal atom reaches a compound only through its pure solid, and one atomic layer of the earlier film can react in each cycle, or in the whole of a reactant's run by itself. Many windows rest on that depth. Bare foreign adatoms that are under 1e-20 a site name no solid, unless the face also holds islands of them, or bare carbon chains.", "crowding": "A fragment's binding weakens as in DFT's layers of it, or of one with the same two or more atoms other than H, and steeply beyond the densest, which a small cell can make too sharp for a large ligand. Any other, and NH3, is raised by the layer's spreading pressure times its van der Waals footprint, and if it's volatile by at most its binding. Any attraction in DFT's layers is left out, unless single atoms gather into islands. A gas with a calculated vapour pressure counts as volatile above 1e-4 Pa, a sharp switch that can itself start or stop the growth. Only this cycle's own layers lend their curves, so another cycle on this face may crowd the same fragment differently. A molecule that may lie on top of the layer takes almost no room, so one that evaporates slowly can pile up past a layer. A metal complex's saddle is raised as its reactants are, and any other by the mean of its two sides. There are no hydrogen bonds between unlike species, so NH3 and H2O are hindered too much. In 5678 of our rev-vdW-DF2 calculations of a fragment or a saddle in a layer of another, made after this rule was chosen, the mean rise was 0.52 eV, and 0.80 eV by this rule, whose mean error was 0.50 eV (77% of the rises' mean size). 40% of those layers were of O, CO, Cl or F, and 75% on pure metals. A full layer can jam, since a step's products need their whole size in it, which can give a false lack of growth. Growth can be very sensitive to those sizes: making one residue 7% smaller cut one cycle's a hundredfold, and giving fragments that differ only in H their own sizes, in place of one, moved some onsets by over 200 K, in several functionals alike. The model also assumes that H crowds only H, that bare metal atoms crowd only each other, that a co-reactant's own O, N, halogen, Si, B, Al or Zn species crowd only each other (but for O beside a halide or oxide precursor), and that all the rest crowd each other. In DFT's layers those groups do crowd each other. The assumption stands in for a real layer's defects and for reactions on top of it, so the groups' amounts can add up to more than a real face holds. One further run has a single group. Where a layer was calculated in two cells, and its lone fragment binds more strongly in the wider one than in the narrower, that gain is left out, as is any smaller repulsion."}, "checks_against_measurements": ["This model missed our pass mark against published processes (70% of each outcome right, and temperatures within 50 K, better than guessing their median and 75% in order). So did an earlier version, whose cases guided its changes. It ran at its own doses, on flat faces, and is fitted to no case, but wasn't built blind to any. Growth counted, self-limited or not, at any temperature that the paper tried, unless one foreign solid stayed favoured. The figures are rev-vdW-DF2's. Its new cases are too few for a pass. Of 6 processes that grew the metal, it grew it in 3, but all of those are just old cases with one more dose. In 6 that grew an oxide or a nitride, it grew no metal, but nothing else either. For 7 precursors, its temperatures of decomposition were a mean 219 K from the published ones (42% of the absolute temperature; +162 K with its sign), or 120 K (23%; +40 K) if their carbon can become graphite, against 85 K for guessing their median. Many of the published ones are only upper bounds, and one is disputed. On the old cases, which are no test of the changes, it grew the metal in 19 of the 24 that did (RPBE in 4, and rev-vdW-DF2 in 2 if every adsorbate crowds every other), and wrongly in 3 of the 11 that didn't. It was off by 78 K (16%; +58 K) in 18 lowest reported temperatures of growth, against 47 K for guessing, and by 267 K (50%; +255 K) in 8 of decomposition, or 126 K (24%; +37 K) with graphite, against 86 K. Temperatures outside 50 to 650 °C count as those ends, and without graphite 9 of the 15 precursors didn't decompose below 650 °C. Most of the processes that grew the metal burn the ligands of Ru, Rh or Ir, and none confirms the model's growth from a chloride, or of a silicide or an aluminide.", "Against the tabulated enthalpies of 26 whole reactions of 12 precursors (halides, carbonyls and RuO₄), for each molecule of precursor, the mean absolute error was 1.57 eV (47% of the mean size) in rev-vdW-DF2, 1.59 (47%) in r²SCAN+rVV10, 1.94 (57%) in optB88-vdW and 1.76 (52%) in RPBE. Every one was too far uphill in every method, so the methods' spread doesn't show this error. VASP repeated three of them in all but RPBE, and was a further 0.05 to 0.36 eV uphill (2% to 13% of the error). In rev-vdW-DF2, 93 differences between them of over 0.3 eV (5.1 on average) were 15% off, and 95% had the right sign. So rev-vdW-DF2 missed our pass mark (0.5 eV and 15%). For 3 that burn two precursors' ligands, the mean absolute error was 5.53 eV (8.9% of the mean size) in rev-vdW-DF2, 4.46 (7.1%) in r²SCAN+rVV10, 5.67 (9.1%) in optB88-vdW and 4.88 (7.8%) in RPBE. So rev-vdW-DF2 missed our pass mark (the same).", "Against 15 barriers of small molecules on Ru, Rh, Ir and NiAl, derived from measurements (three are those of functionals that match molecular beams, one of them RPBE), the mean absolute error was 0.41 eV (46% of the mean size) in rev-vdW-DF2, 0.50 (55%) in r²SCAN+rVV10, 0.35 (39%) in optB88-vdW and 0.16 (18%) in RPBE. On average rev-vdW-DF2 put the 7 from the gas 0.56 eV (77%) too low, the 5 splittings on the surface 0.29 eV (31%) too low and the 3 recombinations 0.28 eV (22%) too high. In rev-vdW-DF2, 29 differences between them of over 0.2 eV (0.87 on average) were 58% off, and 86% had the right sign. So rev-vdW-DF2 missed our pass mark (0.2 eV and 25%, with differences under 50% off and 85% right in sign). RPBE met it. Trends between faces are barely tested. No measured case had a halogen, a precursor or a large ligand, or was on Mo or a silicide.", "Against 9 binding energies of H, O and small molecules on Ru, Rh and Ir, derived from measurements, the mean absolute error was 0.33 eV (29% of the mean size) in rev-vdW-DF2, 0.49 (43%) in r²SCAN+rVV10, 0.33 (29%) in optB88-vdW and 0.29 (25%) in RPBE. In rev-vdW-DF2, all of them were too strong. RPBE's error is mostly that of NH₃ and two alkanes, which it binds too weakly or not at all. In rev-vdW-DF2, 7 differences between them of over 0.2 eV (0.61 on average) were 25% off, and 100% had the right sign. So rev-vdW-DF2 missed our pass mark (0.2 eV and 25%, with differences under 50% off and 85% right in sign). Trends between faces are barely tested. No measured case had a halogen, a precursor or a large ligand, or was on Mo or a compound."], "this_network": {"fragments": 81, "steps": {"with a saddle": 108, "with no saddle on their lowest proposed path": 3, "with an estimated top": 3}, "layers": 14}, "how_steps_are_given": "Each functional's list is the reaction energy and the barrier (electronic, in eV), and log10 of the rate constant per second at 200, 300 and 400 °C. All are for the bare face, and count from reactants that lie apart, so crowding changes them. A rate is the constant times each reactant's coverage, and a landing's is for one site at its dose's pressure. The bonds and the prefactor are rev-vdW-DF2's, and the prefactor goes with the electronic barrier at 300 °C. The lists of fastest steps rank only scissions, chosen transfers and desorption, and not additions or most other reverse steps, which may be faster.", "cycle": {"simulation": "rev-vdW-DF2's at 400 °C", "outcome": "no growth of CoAl, with solid C favoured", "route": "A closed route for one unit of film, which doesn't run at any useful rate. It's pieced together from the commonest steps in any of that simulation's cycles, with a preference for taking up a co-reactant and for ordinary by-products.", "net": {"reaction": "Co(acac)3(g) + Al(CH3CH(CH2)CH3)3(g) → CoAl(s) + 3 CH3C(CH2)CH3(g) + 3 CH3CCH(g) + 6 CO(g) + 6 H2(g)", "electronic energy, and free energy at 200, 300 and 400 °C with each gas at 1 bar, in eV": {"rev-vdW-DF2": [15.91, 2.23, -0.18, -2.59], "r²SCAN+rVV10": [17.93, 4.25, 1.84, -0.57], "optB88-vdW": [15.79, 2.11, -0.3, -2.71], "RPBE": [12.33, -1.35, -3.76, -6.17]}, "agreement": "The functionals disagree on the sign at 300 °C, where they differ by up to 5.60 eV, or 368% of its mean size.", "by_other_methods": {"about": "Enthalpy at 298 K, partly from measurement. The gases and the solid's free atoms are in each method, in Gaussians, with rev-vdW-DF2's vibrations. The atoms condense by their elements' measured enthalpies of sublimation (CRC Handbook, 2000), and a compound forms from its elements in rev-vdW-DF2. It has no spin–orbit coupling, whose lowering of a heavy atom would put deposition further downhill. No rate or simulation uses it. Against the tabulated enthalpies of 12 reductions of gaseous halides and oxides by H₂, the mean absolute error was 0.46 eV (20% of the mean size) in ωB97M-V, 0.55 (23%) in ωB97M(2) and 0.35 (15%) in CCSD(T). So ωB97M-V missed our pass mark (0.5 eV and 15%). On the 26 reactions by which the slabs' methods were checked, the mean absolute error was 0.72 eV (21% of the mean size) in ωB97M-V, 0.85 (25%) in ωB97M(2) and 0.32 (9.4%) in CCSD(T). On the 3 that burn ligands, the mean absolute error was 1.68 eV (2.7% of the mean size) in ωB97M-V, 1.68 (2.7%) in ωB97M(2) and 0.32 (2.1%) in CCSD(T) (on the 1 that gave a value). No scored case had Rh or Ir. The double hybrid ωB97M(2) can break down on Ni and Co complexes: it gives 4.0 eV for Ni(CO)4 → Ni + 4 CO, over twice CCSD(T)'s 1.9. No scored case had Co.", "enthalpy_at_25_°C_eV": {"ωB97M-V": 12.03, "ωB97M(2)": 12.62}}}, "doses": [{"dose": "Co(acac)3", "sum": "Co(acac)3(g) + Al* + 9 CCCCC* → CoAl(s) + 9 CCCHCC* + 3 CCC* + 6 CO(g) + 6 H2(g)", "steps": [{"step": "Co(acac)3(g) → Co(acac)3*", "rev-vdW-DF2": [-2.26, 0.0, 3.6, 3.6, 3.6], "r²SCAN+rVV10": [-2.81, 0.0, 3.6, 3.6, 3.6], "optB88-vdW": [-2.21, 0.0, 3.6, 3.6, 3.6], "RPBE": [1.4, 1.4, -20.6, -18.0, -16.2]}, {"step": "Co(acac)3* → Co(CH3C(O)CHC(CH2)O)(acac)2* + H*", "rev-vdW-DF2": [-1.27, 0.17, 11.9, 12.0, 12.1], "r²SCAN+rVV10": [-1.25, 0.2, 11.6, 11.8, 11.9], "optB88-vdW": [-1.11, 0.25, 11.1, 11.4, 11.5], "RPBE": [0.01, 10.1, 10.6, 10.9], "bonds_at_the_saddle": "C–H 1.35 Å", "log10_prefactor": 13.5}, {"step": "Co(CH3C(O)CHC(CH2)O)(acac)2* → Co(acac)2* + CH3C(O)CHC(CH2)O*", "note": "Its lowest proposed path had no saddle. Any further barrier is the height of a pose on that path over the lowest one.", "rev-vdW-DF2": [-1.16, 0.19, 11.8, 12.2, 12.5], "r²SCAN+rVV10": [-1.12, 10.7, 11.3, 11.7], "optB88-vdW": [-1.0, 0.2, 11.7, 12.2, 12.5], "RPBE": [-1.45, 0.0, 13.0, 13.1, 13.1], "log10_prefactor": 13.9}, {"step": "Co(acac)2* → Co(CH3C(O)CHC(CH2)O)(acac)* + H*", "rev-vdW-DF2": [-0.17, 0.57, 8.5, 9.3, 9.9], "r²SCAN+rVV10": [-0.16, 0.56, 8.7, 9.4, 10.0], "optB88-vdW": [-0.28, 0.58, 8.4, 9.2, 9.8], "RPBE": [-0.62, 0.63, 7.8, 8.8, 9.4], "bonds_at_the_saddle": "C–H 1.52 Å", "log10_prefactor": 14.3}, {"step": "Co(CH3C(O)CHC(CH2)O)(acac)* → Co(acac)* + CH3C(O)CHC(CH2)O*", "note": "Its top is the highest of several saddles.", "rev-vdW-DF2": [-0.45, 0.68, 6.3, 7.5, 8.4], "r²SCAN+rVV10": [-0.1, 1.8, 3.9, 5.3], "optB88-vdW": [-0.27, 0.66, 6.5, 7.7, 8.5], "RPBE": [-0.25, 0.25, 10.8, 11.3, 11.6], "bonds_at_the_saddle": "Co–O 1.98 Å", "log10_prefactor": 13.5}, {"step": "Co(acac)* → Co(CH3C(O)CHC(CH2)O)* + H*", "rev-vdW-DF2": [-0.31, 0.85, 5.7, 7.1, 8.1], "r²SCAN+rVV10": [0.86, 5.6, 7.0, 8.0], "optB88-vdW": [-0.26, 0.84, 5.8, 7.2, 8.2], "RPBE": [-0.51, 0.45, 10.0, 10.7, 11.1], "bonds_at_the_saddle": "C–H 1.47 Å", "log10_prefactor": 14.6}, {"step": "Co(CH3C(O)CHC(CH2)O)* → Co* + CH3C(O)CHC(CH2)O*", "rev-vdW-DF2": [-0.03, 0.49, 6.9, 7.7, 8.4], "r²SCAN+rVV10": [0.1, 6.6, 7.5, 8.2], "optB88-vdW": [0.03, 0.51, 6.7, 7.6, 8.2], "RPBE": [0.47, 0.95, 2.0, 3.7, 4.9], "bonds_at_the_saddle": "Co–O 2.30 Å", "log10_prefactor": 12.1}, {"step": "CH3C(O)CHC(CH2)O* → CH3CCHC(CH2)O* + O*", "times": "3", "rev-vdW-DF2": [-0.26, 0.77, 5.6, 6.9, 7.9], "r²SCAN+rVV10": [-0.47, 0.78, 5.4, 6.8, 7.7], "optB88-vdW": [-0.35, 0.71, 6.2, 7.4, 8.3], "RPBE": [-0.2, 0.93, 3.9, 5.5, 6.7], "bonds_at_the_saddle": "C–O 1.95 Å", "log10_prefactor": 13.7}, {"step": "CH3CCHC(CH2)O* → CH3CCHCCH2* + O*", "times": "3", "rev-vdW-DF2": [-0.65, 0.54, 8.4, 9.3, 9.9], "r²SCAN+rVV10": [-0.66, 0.66, 7.0, 8.1, 8.9], "optB88-vdW": [-0.71, 8.6, 9.4, 10.0], "RPBE": [0.61, 7.6, 8.6, 9.3], "bonds_at_the_saddle": "C–O 1.75 Å", "log10_prefactor": 14.0}, {"step": "CH3CCHCCH2* → CH3CCHCCH* + H*", "times": "3", "rev-vdW-DF2": [-0.69, 0.2, 12.2, 12.4, 12.5], "r²SCAN+rVV10": [-0.86, 0.14, 12.9, 12.9, 13.0], "optB88-vdW": [-0.63, 0.28, 11.3, 11.7, 11.9], "RPBE": [-0.6, 0.27, 11.4, 11.8, 12.0], "bonds_at_the_saddle": "C–H 1.53 Å", "log10_prefactor": 14.2}, {"step": "CH3CCHCCH* → CH2CCHCCH* + H*", "times": "3", "rev-vdW-DF2": [-0.32, 0.72, 5.9, 7.0, 7.8], "r²SCAN+rVV10": [-0.46, 0.74, 5.7, 6.9, 7.7], "optB88-vdW": [-0.22, 0.86, 4.5, 5.8, 6.8], "RPBE": [-0.15, 0.93, 3.7, 5.2, 6.3], "bonds_at_the_saddle": "C–H 1.55 Å", "log10_prefactor": 13.4}, {"step": "CH2CCHCCH* → CHCCHCCH* + H*", "times": "3", "rev-vdW-DF2": [-0.4, 0.42, 9.7, 10.2, 10.6], "r²SCAN+rVV10": [-0.47, 0.4, 9.8, 10.4, 10.8], "optB88-vdW": [-0.3, 0.53, 8.5, 9.2, 9.8], "RPBE": [-0.24, 0.57, 8.0, 8.8, 9.5], "bonds_at_the_saddle": "C–H 1.57 Å", "log10_prefactor": 13.9}, {"step": "CHCCHCCH* → CHCCHCC* + H*", "times": "3", "rev-vdW-DF2": [-0.05, 0.84, 5.5, 6.9, 7.9], "r²SCAN+rVV10": [-0.09, 0.86, 5.3, 6.7, 7.7], "optB88-vdW": [-0.03, 0.87, 5.2, 6.6, 7.6], "RPBE": [-0.02, 0.88, 5.1, 6.5, 7.6], "bonds_at_the_saddle": "C–H 1.53 Å", "log10_prefactor": 14.3}, {"step": "CHCCHCC* → CCCHCC* + H*", "times": "3", "rev-vdW-DF2": [0.23, 1.04, 3.6, 5.3, 6.6], "r²SCAN+rVV10": [0.2, 1.13, 2.6, 4.5, 5.9], "optB88-vdW": [0.27, 1.06, 3.4, 5.2, 6.4], "RPBE": [0.28, 1.09, 3.0, 4.8, 6.1], "bonds_at_the_saddle": "C–H 1.60 Å", "log10_prefactor": 14.5}, {"step": "CCCCC* + H* → CCCHCC*", "times": "6", "rev-vdW-DF2": [-0.65, 1.01, 2.6, 4.4, 5.7], "r²SCAN+rVV10": [-0.72, 1.01, 2.6, 4.4, 5.7], "optB88-vdW": [-0.66, 1.03, 2.3, 4.2, 5.5], "RPBE": [-0.85, 0.91, 3.7, 5.3, 6.5], "bonds_at_the_saddle": "C–H 1.61 Å", "log10_prefactor": 13.3}, {"step": "CCCCC* → CCC* + C2*", "times": "3", "rev-vdW-DF2": [0.12, 1.4, -1.5, 2.9], "r²SCAN+rVV10": [0.07, 1.37, 1.3, 3.1], "optB88-vdW": [0.07, 1.44, -1.9, 0.7, 2.6], "RPBE": [0.06, 1.3, -0.4, 2.0, 3.6], "bonds_at_the_saddle": "C–C 1.91 Å", "log10_prefactor": 13.4}, {"step": "C2* → 2 C*", "times": "3", "rev-vdW-DF2": [-0.5, 1.18, 0.6, 2.8, 4.3], "r²SCAN+rVV10": [-0.77, 1.17, 0.7, 2.9, 4.3], "optB88-vdW": [-0.38, 1.28, -0.5, 1.8, 3.5], "RPBE": [-0.2, 1.53, -3.1, -0.4, 1.6], "bonds_at_the_saddle": "C–C 2.00 Å", "log10_prefactor": 13.1}, {"step": "C* + O* → CO*", "times": "6", "rev-vdW-DF2": [-0.25, 1.7, -4.5, -1.4, 0.8], "r²SCAN+rVV10": [-0.12, 1.91, -6.7, -3.2, -0.8], "optB88-vdW": [-0.19, 1.76, -5.2, -1.9, 0.3], "RPBE": [-0.82, 1.52, -2.6, 0.2, 2.1], "bonds_at_the_saddle": "C–O 1.75 Å", "log10_prefactor": 13.5}, {"step": "CO* → CO(g)", "times": "6", "rev-vdW-DF2": [2.3, 2.3, -7.9, -3.8, -0.9], "r²SCAN+rVV10": [2.53, 2.53, -10.3, -5.8, -2.6], "optB88-vdW": [2.23, 2.23, -7.1, -3.2, -0.4], "RPBE": [1.9, 1.9, -3.6, -0.3, 2.1], "log10_prefactor": 16.4}, {"step": "2 H* → H2*, with no saddle by assumption", "times": "6", "note": "Many starts of H2* fell apart as they relaxed on the learned potential PET-MAD, so the simulation lets it split and rejoin with no saddle, beside any path that has one. DFT didn't test that.", "reaction_energy_eV": {"rev-vdW-DF2": 1.43, "r²SCAN+rVV10": 1.67, "optB88-vdW": 1.3, "RPBE": 1.2}}, {"step": "H2* → H2(g)", "times": "6", "rev-vdW-DF2": [0.04, 0.04, 11.6, 11.5, 11.4], "r²SCAN+rVV10": [0.04, 0.04, 11.7, 11.6, 11.5], "optB88-vdW": [0.05, 0.05, 11.5, 11.4, 11.3], "RPBE": [0.0, 0.0, 12.1, 11.9, 11.8], "log10_prefactor": 11.9}, {"step": "Co* → Co(s)", "note": "r²SCAN+rVV10's energy is left out, since the adatom's borrowed change with spin wouldn't cancel against the solid's own. That functional's simulation still uses it.", "reaction_energy_eV": {"rev-vdW-DF2": -0.96, "optB88-vdW": -0.91, "RPBE": -0.7}}, {"step": "Co(s) + Al* → CoAl(s)", "reaction_energy_eV": {"rev-vdW-DF2": -0.65, "r²SCAN+rVV10": -0.53, "optB88-vdW": -0.62, "RPBE": -0.77}}]}, {"dose": "Al(CH3CH(CH2)CH3)3", "sum": "Al(CH3CH(CH2)CH3)3(g) + 9 CCCHCC* + 3 CCC* → Al* + 3 CH3C(CH2)CH3(g) + 3 CH3CCH(g) + 9 CCCCC*", "steps": [{"step": "Al(CH3CH(CH2)CH3)3(g) → Al(CH3CH(CH2)CH3)3*", "rev-vdW-DF2": [-1.84, 0.0, 4.8, 4.7, 4.7], "r²SCAN+rVV10": [-2.13, 0.0, 4.8, 4.7, 4.7], "optB88-vdW": [-1.87, 0.0, 4.8, 4.7, 4.7], "RPBE": [0.48, 0.48, -6.2, -5.3, -4.7]}, {"step": "Al(CH3CH(CH2)CH3)3* → Al(CH3CH(CH2)CH3)2* + CH3CH(CH2)CH3*", "note": "Its lowest proposed path had no saddle. Any further barrier is the height of a pose on that path over the lowest one.", "rev-vdW-DF2": [-0.83, 0.0, 13.0, 13.1, 13.1], "r²SCAN+rVV10": [-0.94, 0.0, 13.0, 13.1, 13.1], "optB88-vdW": [-0.76, 0.0, 13.0, 13.1, 13.1], "RPBE": [-0.82, 0.0, 12.9, 12.9, 12.8], "log10_prefactor": 13.1}, {"step": "Al(CH3CH(CH2)CH3)2* → Al(CH3CH(CH2)CH3)* + CH3CH(CH2)CH3*", "rev-vdW-DF2": [-0.32, 0.22, 10.0, 10.6, 10.9], "r²SCAN+rVV10": [-0.43, 0.24, 9.8, 10.4, 10.8], "optB88-vdW": [-0.13, 0.32, 9.0, 9.7, 10.2], "RPBE": [-0.63, 0.02, 12.2, 12.4, 12.4], "bonds_at_the_saddle": "Al–C 2.47 Å", "log10_prefactor": 12.5}, {"step": "Al(CH3CH(CH2)CH3)* → Al* + CH3CH(CH2)CH3*", "rev-vdW-DF2": [0.54, 1.3, -1.4, 0.9, 2.6], "r²SCAN+rVV10": [0.51, 1.34, -1.7, 0.6, 2.3], "optB88-vdW": [0.68, 1.41, -2.5, 0.0, 1.8], "RPBE": [1.74, -6.1, -2.9, -0.7], "bonds_at_the_saddle": "Al–C 2.51 Å", "log10_prefactor": 12.4}, {"step": "CH3CH(CH2)CH3* → CH3C(CH2)CH3* + H*", "times": "3", "rev-vdW-DF2": [-0.64, 0.17, 11.3, 11.4, 11.5], "r²SCAN+rVV10": [-0.73, 0.14, 11.6, 11.7, 11.7], "optB88-vdW": [-0.54, 0.26, 10.3, 10.6, 10.8], "RPBE": [-0.38, 0.39, 8.9, 9.4, 9.8], "bonds_at_the_saddle": "C–H 1.47 Å", "log10_prefactor": 12.9}, {"step": "CH3C(CH2)CH3* → CH3C(CH2)CH3(g)", "times": "3", "rev-vdW-DF2": [1.22, 1.22, 5.2, 7.4, 8.9], "r²SCAN+rVV10": [1.47, 1.47, 2.5, 5.2, 7.1], "optB88-vdW": [6.4, 8.4, 9.8], "RPBE": [0.08, 0.08, 13.0, 13.1, 13.1], "log10_prefactor": 18.1}, {"step": "CCCHCC* → CCCCC* + H*", "times": "9", "rev-vdW-DF2": [0.65, 1.65, -2.8, 0.0, 2.0], "r²SCAN+rVV10": [0.72, 1.73, -3.5, -0.6, 1.5], "optB88-vdW": [0.66, 1.7, -3.2, -0.3, 1.7], "RPBE": [0.85, 1.76, -3.9, -0.9, 1.2], "bonds_at_the_saddle": "C–H 1.61 Å", "log10_prefactor": 14.6}, {"step": "CCC* + H* → CHCC*", "times": "3", "rev-vdW-DF2": [0.13, 0.81, 4.2, 5.8, 6.8], "r²SCAN+rVV10": [0.19, 0.9, 3.3, 5.0, 6.2], "optB88-vdW": [0.05, 0.8, 4.3, 5.9, 6.9], "RPBE": [0.15, 0.84, 4.0, 5.5, 6.6], "bonds_at_the_saddle": "C–H 1.68 Å", "log10_prefactor": 12.9}, {"step": "CHCC* + H* → CH2CC*", "times": "3", "rev-vdW-DF2": [-0.03, 0.8, 4.1, 5.7, 6.7], "r²SCAN+rVV10": [0.09, 0.86, 3.5, 5.1, 6.3], "optB88-vdW": [-0.1, 0.85, 3.6, 5.2, 6.3], "RPBE": [-0.39, 0.74, 4.8, 6.2, 7.2], "bonds_at_the_saddle": "C–H 1.62 Å", "log10_prefactor": 12.7}, {"step": "CH2CC* + H* → CH3CC*", "times": "3", "rev-vdW-DF2": [-0.12, 0.87, 3.2, 4.8, 5.9], "r²SCAN+rVV10": [-0.1, 0.9, 2.9, 4.5, 5.7], "optB88-vdW": [-0.16, 0.89, 3.1, 4.7, 5.8], "RPBE": [-0.19, 0.97, 2.2, 4.0, 5.2], "bonds_at_the_saddle": "C–H 1.59 Å", "log10_prefactor": 12.5}, {"step": "CH3CC* + H* → CH3CCH*", "times": "3", "rev-vdW-DF2": [-0.12, 0.87, 3.9, 5.5, 6.7], "r²SCAN+rVV10": [-0.15, 0.93, 3.2, 5.0, 6.2], "optB88-vdW": [-0.15, 0.88, 3.7, 5.4, 6.5], "RPBE": [-0.07, 0.88, 3.8, 5.5, 6.6], "bonds_at_the_saddle": "C–H 1.55 Å", "log10_prefactor": 13.2}, {"step": "CH3CCH* → CH3CCH(g)", "times": "3", "rev-vdW-DF2": [2.92, 2.92, -12.9, -7.6, -4.0], "r²SCAN+rVV10": [3.32, 3.32, -17.2, -11.2, -7.0], "optB88-vdW": [2.78, 2.78, -11.5, -6.4, -2.9], "RPBE": [1.99, 1.99, -3.0, 0.5, 3.0], "log10_prefactor": 18.0}]}]}, "competing_reactions": {"fastest_steps_of_each_reactant_and_ligand": {"Co(acac)3*": [{"step": "Co(acac)3* → Co(CH3C(O)CHC(CH2)O)(acac)2* + H*", "values": "as above"}, {"step": "Co(acac)3* → Co(acac)2* + acac*", "note": "Its top is the highest of several saddles.", "rev-vdW-DF2": [-2.08, 0.36, 10.1, 10.7, 11.2], "r²SCAN+rVV10": [-2.05, 6.8, 8.0, 8.9], "optB88-vdW": [-1.8, 0.32, 10.6, 11.1, 11.5], "RPBE": [-1.2, 0.06, 13.0, 13.1, 13.1], "bonds_at_the_saddle": "Co–O 2.11 Å", "log10_prefactor": 13.9}, {"step": "Co(acac)3* → Co(acac)3(g)", "rev-vdW-DF2": [2.26, 2.26, -1.8, 2.5, 5.5], "r²SCAN+rVV10": [2.81, 2.81, -7.7, -2.3, 1.3], "optB88-vdW": [2.21, 2.21, -1.3, 2.9, 5.8], "RPBE": [-1.4, 0.0, 13.0, 13.1, 13.1], "log10_prefactor": 22.4}], "Al(CH3CH(CH2)CH3)3*": [{"step": "Al(CH3CH(CH2)CH3)3* → Al(CH3CH(CH2)CH3)2* + CH3CH(CH2)CH3*", "values": "as above"}, {"step": "Al(CH3CH(CH2)CH3)3* → Al(CH3CH(CH2)CH3)3(g)", "rev-vdW-DF2": [1.84, 1.84, -0.7, 2.8, 5.2], "r²SCAN+rVV10": [2.13, 2.13, -3.8, 0.2, 3.0], "optB88-vdW": [1.87, 1.87, -1.0, 2.5, 5.0], "RPBE": [-0.48, 0.0, 13.0, 13.1, 13.1], "log10_prefactor": 18.9}], "acac*": [{"step": "acac* → CH3C(O)CHC(CH2)O* + H*", "rev-vdW-DF2": [-0.35, 0.56, 8.0, 8.9, 9.5], "r²SCAN+rVV10": [-0.32, 0.63, 7.3, 8.3, 9.0], "optB88-vdW": [-0.31, 0.61, 7.5, 8.4, 9.1], "RPBE": [-0.24, 0.73, 6.2, 7.4, 8.2], "bonds_at_the_saddle": "C–H 1.50 Å", "log10_prefactor": 13.8}, {"step": "acac* → CH3CCHC(CH3)O* + O*", "rev-vdW-DF2": [-0.28, 0.57, 7.5, 8.5, 9.3], "r²SCAN+rVV10": [-0.36, 0.65, 6.7, 7.8, 8.6], "optB88-vdW": [-0.37, 0.45, 8.8, 9.6, 10.1], "RPBE": [-0.24, 0.53, 7.9, 8.9, 9.5], "bonds_at_the_saddle": "C–O 1.76 Å", "log10_prefactor": 13.5}, {"step": "acac* → CH3C(CH)O* + CH3CO*", "rev-vdW-DF2": [-0.08, 0.64, 7.1, 8.2, 9.0], "r²SCAN+rVV10": [-0.05, 0.81, 5.2, 6.7, 7.7], "optB88-vdW": [-0.1, 0.61, 7.4, 8.5, 9.3], "RPBE": [-0.33, 0.48, 8.7, 9.6, 10.2], "bonds_at_the_saddle": "C–C 1.85 Å", "log10_prefactor": 13.8}], "CH3CH(CH2)CH3*": [{"step": "CH3CH(CH2)CH3* → CH3C(CH2)CH3* + H*", "values": "as above"}, {"step": "CH3CH(CH2)CH3* → CH3CH(CH)CH3* + H*", "rev-vdW-DF2": [-0.47, 0.25, 11.0, 11.3, 11.6], "r²SCAN+rVV10": [-0.59, 0.3, 10.5, 11.0, 11.3], "optB88-vdW": [-0.38, 10.6, 11.0, 11.4], "RPBE": [-0.39, 0.28, 10.7, 11.1, 11.4], "bonds_at_the_saddle": "C–H 1.65 Å", "log10_prefactor": 13.6}]}, "the_precursor_alone": {"about": "One dose and purge of the precursor on the clean face at 400 °C, in rev-vdW-DF2's simulation.", "gases_given_off_less_taken_up_per_nm2": {"H2(g)": 6.4, "Co(acac)3(g)": -0.66, "CO(g)": 0.4}, "left_on_each_nm2": {"O*": 3.6, "CCCHCC*": 1.0, "CCC*": 0.97, "Co*": 0.23, "C*": 0.23, "CCCCC*": 0.21}, "one_of_its_routes": "Co(acac)3(g) → Co(s) + 3 CCCHCC* + 9 H2(g) + 6 O*", "steps": [{"step": "Co(acac)3(g) → Co(acac)3*", "values": "as above"}, {"step": "Co(acac)3* → Co(CH3C(O)CHC(CH2)O)(acac)2* + H*", "values": "as above"}, {"step": "Co(CH3C(O)CHC(CH2)O)(acac)2* → Co(acac)2* + CH3C(O)CHC(CH2)O*", "values": "as above"}, {"step": "Co(acac)2* → Co(CH3C(O)CHC(CH2)O)(acac)* + H*", "values": "as above"}, {"step": "Co(CH3C(O)CHC(CH2)O)(acac)* → Co(acac)* + CH3C(O)CHC(CH2)O*", "values": "as above"}, {"step": "Co(acac)* → Co(CH3C(O)CHC(CH2)O)* + H*", "values": "as above"}, {"step": "Co(CH3C(O)CHC(CH2)O)* → Co* + CH3C(O)CHC(CH2)O*", "values": "as above"}, {"step": "CH3C(O)CHC(CH2)O* → CH3CCHC(CH2)O* + O*", "times": "3", "values": "as above"}, {"step": "CH3CCHC(CH2)O* → CH3CCHCCH2* + O*", "times": "3", "values": "as above"}, {"step": "CH3CCHCCH2* → CH3CCHCCH* + H*", "times": "3", "values": "as above"}, {"step": "CH3CCHCCH* → CH2CCHCCH* + H*", "times": "3", "values": "as above"}, {"step": "CH2CCHCCH* → CHCCHCCH* + H*", "times": "3", "values": "as above"}, {"step": "CHCCHCCH* → CHCCHCC* + H*", "times": "3", "values": "as above"}, {"step": "CHCCHCC* → CCCHCC* + H*", "times": "3", "values": "as above"}, {"step": "2 H* → H2*, with no saddle by assumption", "times": "9", "values": "as above"}, {"step": "H2* → H2(g)", "times": "9", "values": "as above"}, {"step": "Co* → Co(s)", "values": "as above"}]}, "by_thermodynamics": {"about": "Each reactant's most favourable overall reaction by itself or with the film, whatever its rate, among the calculated solids and this network's gases, by rev-vdW-DF2's free energy at 300 °C.", "Co(acac)3": {"reaction": "4 CoAl(s) + Co(acac)3(g) → 2 Al2O3(s) + 5 Co(s) + 39/4 C(s) + 21/4 CH4(g)", "electronic energy, and free energy at 200, 300 and 400 °C with each gas at 1 bar, in eV": {"rev-vdW-DF2": [-19.05, -21.28, -21.65, -22.0], "r²SCAN+rVV10": [-20.88, -23.1, -23.48, -23.82], "optB88-vdW": [-20.06, -22.29, -22.66, -23.01], "RPBE": [-15.67, -17.89, -18.27, -18.62]}, "agreement": "The functionals agree on the sign at 300 °C, where they differ by up to 5.21 eV, or 24% of its mean size."}, "Al(CH3CH(CH2)CH3)3": {"reaction": "Al(CH3CH(CH2)CH3)3(g) → 1/4 Al4C3(s) + 9/2 C(s) + 27/4 CH4(g)", "electronic energy, and free energy at 200, 300 and 400 °C with each gas at 1 bar, in eV": {"rev-vdW-DF2": [-2.94, -6.81, -7.52, -8.21], "r²SCAN+rVV10": [-3.08, -6.95, -7.65, -8.34], "optB88-vdW": [-2.96, -6.83, -7.54, -8.23], "RPBE": [-3.07, -6.94, -7.64, -8.34]}, "agreement": "The functionals agree on the sign at 300 °C, where they differ by up to 0.13 eV, or 2% of its mean size."}}, "decomposition_in_the_gas": {"method": "Single points in Gaussian bases in our DFT code, on PBE0-D3(BJ) structures, for the single steps that a search with the learned potential OrbMol-v2 found likeliest. Saddles have transition-state theory's rates, and bonds that break without one a ceiling, from rejoining at every collision. The rates are for 10 Pa of the vapour in 100 Pa of N2, and are forward ones alone, so less is lost where the products rejoin. Surfaces, chains and routes of several steps aren't counted, and can be far faster. Against 5 measured rates of silanes' and aluminium alkyls' eliminations at high pressure, the rates were off by a mean factor of 18.1 in ωB97M-V, 19.8 in PBE0-D3(BJ) and 86.0 in r²SCAN-D4. As free-energy barriers, in ωB97M-V, 8 differences between them of over 0.2 eV (0.68 on average) were 29% off, and 100% had the right sign. So ωB97M-V missed our pass mark (tenfold, with differences under 50% off and 85% right in sign). No transition metal's rate was checked, nor the slowing at low pressure. These rates aren't in the simulation.", "Co(acac)3": {"fastest_at_400_°C": "Co(acac)3 → Co(acac)2 + acac", "doubts": ["Some of these results are doubtful; see the notes after them."], "log10 of a ceiling on the calculated channels' forward rate per second at 200, 300 and 400 °C": {"ωB97M-V": [3.7, 6.5, 6.8], "PBE0-D3(BJ)": [6.1, 6.8, 6.8], "r²SCAN-D4": [-4.1, 0.7, 4.1], "ωB97M(2)": [-4.9, 0.1, 3.5]}, "notes_on_the_results": {"doubts": ["The fastest channel, Co(acac)3 → Co(acac)2 + acac, needs a change of spin, so its real rate may be lower by many powers of ten."]}}, "Al(CH3CH(CH2)CH3)3": {"fastest_at_400_°C": "Al(CH3CH(CH2)CH3)3 → AlH(CH3CH(CH2)CH3)2 + CH3C(CH2)CH3", "doubts": ["Some of these results are doubtful; see the notes after them."], "log10 of the calculated channels' forward rate per second at 200, 300 and 400 °C": {"ωB97M-V": [1.4, 3.6, 5.1], "PBE0-D3(BJ)": [2.2, 4.3, 5.7], "r²SCAN-D4": [3.6, 5.4, 6.4], "ωB97M(2)": [3.3, 4.9], "CCSD(T)": [3.3, 4.9]}, "notes_on_the_results": {"doubts": ["This molecule is one of the check's. At 140 °C and high pressure, ωB97M-V's rate for single molecules is 280 times too fast."]}}}}, "simulated_growth": {"about": "Simulated every 25 °C. Growth is the metal's atoms a nm² in the last cycle, and counts from 0.15. It's unlimited, as in chemical vapour deposition, if it's over 30 or if a dose of the precursor by itself still deposits over a quarter as much after 200 to 1,900 s of it, on the shared steps, which lack any traps or routes that this cycle's add. That deposit may then still be changing, by tenfold or more. What one reactant deposits otherwise is named at about that share, and etching is a net loss of the metal. Such rates assume an endless supply of gas. Self-limited growth needn't be saturated, since the cycle may clear the residues that stop a reactant by itself. A window is where growth is self-limited, the metal's share of the deposit is within 9 at.% of the film's, the precursor doesn't go on depositing with its residues, and no foreign solid is named. One is named only if it's favoured at the end of every dose (in unlimited growth, of the precursor's), among the elements and the incomplete set of compounds, nearly all binary, that were calculated. The face also has to hold over one atom a nm² of each of its foreign elements, even if only in whole ligands, so a solid may be favoured within a window too. Of several, the one that gains most for each of its atoms is named, though another may be more stable. All four functionals put every checked deposition from a halide, a carbonyl or RuO4 too far uphill, by about half of its enthalpy's mean size, so a lack of growth, or etching, may be false even where they agree.", "doubt": "The precursor's carbon has no sink in the model's main runs, so any that stays shuts the face, and limits the growth by assumption. A lack of deposition by the precursor alone, or a window's upper end, is therefore no sign that it's stable. In the other limit, if its carbon can also become graphite with no barrier, which may be too easy, the precursor alone first goes on depositing at 550 °C in rev-vdW-DF2. Only bare C atoms and chains become graphite, so any other fragments can jam the face, and delay that by over 100 K.", "rev-vdW-DF2": {"outcomes": {"50 to 125 °C": "no growth of CoAl, with solid C favoured", "150 to 375 °C": "no growth of CoAl, with solid Al2O3 favoured", "400 to 650 °C": "no growth of CoAl, with solid C favoured"}, "°C": [100, 150, 200, 250, 300, 350, 400], "Co in a cycle": [0, 0, 0, 0, 0, 0, 0], "Al in a cycle": [0, 0, 0, 0, 0, 0, 0], "Co from the precursor alone, with no sink for its carbon": [0, 0, 0, 0, 0, 0, 0.017], "Co from the precursor alone, if its residues can form solids, and its carbon graphite, with no barrier": [0, 0, 0, 0, 0, 0, 0], "still_changing_in_the_last_cycle": "125 and 375 °C", "C left in broken ligands by its first dose": [12, 11, 10, 10, 10, 10, 9.6], "at_400_°C_where_the_cycles_give_no_growth": {"left_on_each_nm2": {"CCCCC*": 1.7, "CCC*": 1.4}}}, "r²SCAN+rVV10": {"outcomes": {"50 °C": "no growth of CoAl, with solid Al2O3 favoured", "75 to 125 °C": "no growth of CoAl, with solid C favoured", "150 to 425 °C": "no growth of CoAl, with solid Al2O3 favoured", "450 to 650 °C": "no growth of CoAl, with solid C favoured"}, "°C": [100, 150, 200, 250, 300, 350, 400], "Co in a cycle": [0, 0, 0, 0, 0, 0, 0], "Al in a cycle": [0, 0, 0.0076, 0, 0], "Co from the precursor alone, with no sink for its carbon": [0, 0, 0, 0, 0, 0, 0], "Co from the precursor alone, if its residues can form solids, and its carbon graphite, with no barrier": [0, 0, 0, 0.011, 0, 0, 0], "still_changing_in_the_last_cycle": "225 to 250 and 400 to 475 °C", "C left in broken ligands by its first dose": [11, 11, 11, 11, 11, 10], "at_400_°C_where_the_cycles_give_no_growth": {"most_limiting_step": "The face is still slowly filling with C, of which the doses remove less than they bring."}}, "optB88-vdW": {"outcomes": {"50 to 175 °C": "no growth of CoAl, with solid C favoured", "200 to 375 °C": "no growth of CoAl, with solid Al2O3 favoured", "400 to 650 °C": "no growth of CoAl, with solid C favoured"}, "°C": [100, 150, 200, 250, 300, 350, 400], "Co in a cycle": [0, 0, 0, 0, 0, 0, 0], "Al in a cycle": [0, 0, 0, 0, 0, 0, 0.042], "Co from the precursor alone, with no sink for its carbon": [0, 0, 0, 0, 0, 0, 0.013], "Co from the precursor alone, if its residues can form solids, and its carbon graphite, with no barrier": [0, 0, 0, 0.0071, 0, 0, 0], "still_changing_in_the_last_cycle": "375 to 425 °C", "C left in broken ligands by its first dose": [11, 11, 9.9, 9.9, 10, 9.9, 9.7], "at_400_°C_where_the_cycles_give_no_growth": {"left_on_each_nm2": {"Al*": 14, "CCCCC*": 1.4, "CCCHCC*": 1.3}}}, "RPBE": {"outcomes": {"50 to 375 °C": "no growth of CoAl", "400 to 650 °C": "no growth of CoAl, with solid C favoured"}, "°C": [100, 150, 200, 250, 300, 350, 400], "Co in a cycle": [0, 0, 0, 0, 0, 0, 0], "Al in a cycle": [0, 0, 0, 0, 0, 0, 0], "Co from the precursor alone, with no sink for its carbon": [0, 0, 0, 0, 0, 0, 0], "Co from the precursor alone, if its residues can form solids, and its carbon graphite, with no barrier": [0, 0, 0, 0, 0, 0, 0], "C left in broken ligands by its first dose": [0, 0, 0, 0, 0, 0, 0], "at_400_°C_where_the_cycles_give_no_growth": {"left_on_each_nm2": {"C*": 1.0, "Al*": 0.1}, "most_limiting_step": "The face is still slowly filling with C, of which the doses remove less than they bring."}}, "rev-vdW-DF2, if every adsorbate crowds every other": {"50 °C": "no growth of CoAl, with solid Al2O3 favoured", "75 to 250 °C": "no growth of CoAl, with solid C favoured", "275 to 350 °C": "no growth of CoAl, with solid Al2O3 favoured", "375 to 650 °C": "no growth of CoAl, with solid C favoured"}}, "one_simulated_cycle": {"about": "Cycle 100 of rev-vdW-DF2's simulation at 400 °C, on each nm². Only the largest amounts are given.", "doses": [{"dose": "Co(acac)3", "gases_given_off_less_taken_up": {}, "left_after_its_purge": {"Al*": 13, "Al(CH3CH(CH2)CH3)*": 3.2, "CCCCC*": 1.7, "CCC*": 1.4, "CCCHCC*": 0.95}, "change_in_solids": {}}, {"dose": "Al(CH3CH(CH2)CH3)3", "gases_given_off_less_taken_up": {}, "left_after_its_purge": {"Al*": 13, "Al(CH3CH(CH2)CH3)*": 3.2, "CCCCC*": 1.7, "CCC*": 1.4, "CCCHCC*": 0.95}, "change_in_solids": {}}]}, "simulated_window_up_to_400_°C": {"rev-vdW-DF2": "none", "r²SCAN+rVV10": "none", "optB88-vdW": "none", "RPBE": "none", "agreement": "No functional has one.", "rev-vdW-DF2, if every adsorbate crowds every other": "none"}}